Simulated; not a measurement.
{"material": "amorphous SiO₂/largely crystalline HfO₂ with an oxide layer of 75% W and 25% Nb", "family": "dipole layers between amorphous silica and largely crystalline hafnia", "design": {"dopant": "W", "codopant": "Nb", "share": 25}, "added_cations_1e14_per_cm2": {"Nb": 1.81, "W": 5.44}, "method": "Learned potentials made this structure. NEP89 quenched the two films, and PET-MAD relaxed them, and then, with every mass set to 25 u, melted the middle of the stack at 5000 K, held it at 3200 K for 4.5 ps, cooled it to 1400 K in 9 ps and then to 100 K, and relaxed it. r²SCAN at 500 eV (PAW, Γ point, dipole correction) then relaxed it for up to 12 steps, towards 0.12 eV/Å. Atoms tagged 0 stayed where the potentials put them, and those tagged 2 moved as one body. The undoped stacks' and crystalline oxides' values were calculated beforehand in the DFT code, with the same PAW files. A threshold shift is the vacuum step of a blank, which is the same stack with a layer of HfO₂, less this stack's.", "check_against_measurements": "This method missed its check: for six elements, differences between mean shifts were 0.32 V off, where 0.25 was allowed and predicting no change gives 0.44. That supports a large change's direction, and not its size. The other quantities are unchecked. No measured shift was compared for Nb. No measured shift was compared for W.", "limits": "There is no silicon channel, gate metal or fixed charge, and the layer was put at the interface by hand. The potentials have no explicit long-range electrostatics. PET-MAD's energies favour large dipoles more than r²SCAN's do, so it probably exaggerates differences between layers. The slab's free faces can set its gap. The melt's height is fixed by an assumed volume for each oxide, which the added thickness mostly repeats.", "note": "This is one small glass. Its step scatters from glass to glass by 0.6 to 1.2 V, depending on the layer, so only the mean of many is a prediction. A state's shares are as the DFT code divides it among the atoms, and another division would give other shares.", "zero_of_the_shifts": "The blank only adds HfO₂ to HfO₂, which should shift nothing, yet its vacuum step lies 0.26 ± 0.05 V from that of the stack with no layer, for an unknown cause. So the zero of these shifts is unsure by about that much, and those from the blank were mostly more negative than the measured ones. This layer's mean shift is negative from the blank and positive from the stack with no layer, so the calculation doesn't show which way it moves a threshold.", "threshold_shift_of_all_cells_V": {"mean": -0.154, "standard_error": 0.077, "cells": 127, "mean_from_the_stack_with_no_layer": 0.11}, "r2SCAN": {"vacuum_step_hafnia_less_silica_eV": -0.022, "slab_gap_eV": 2.191, "highest_filled_state_shares": {"Si": 0.0, "O": 0.95, "Hf": 0.05, "W": 0.0, "Nb": 0.0}, "lowest_empty_state_shares": {"Si": 0.03, "O": 0.38, "Hf": 0.0, "W": 0.59, "Nb": 0.0}, "threshold_shift_V": -1.891, "largest_force_left_eV_per_angstrom": 0.521, "dopants": {"Nb": {"effective_coordination_number": 4.21, "oxygen_bond_angstrom": 1.907, "share_of_its_oxygens_on_Si": 0.0, "share_of_its_oxygens_on_Hf": 0.78}, "W": {"effective_coordination_number": 4.47, "oxygen_bond_angstrom": 1.83, "share_of_its_oxygens_on_Si": 0.29, "share_of_its_oxygens_on_Hf": 0.39}}, "Si_O_Si_bridges": 43, "oxygens_on_one_Si": 10, "O_O_bonds": 0}, "structure_from_the_learned_potentials": {"cell_angstrom": [10.5, 10.5, 31.0], "elements": "Si Si O O O O Si Si O Si Si Si O O Si O O O O O Si Si Si O Si Si O O Si Si O Si O O O O O Si Si O O O O O O O O O O O Si O Si O O O Si O O O Si O O O O O O O O Si Si O O O O O O O O Hf Hf O Hf Hf O O Hf O O Hf Hf O O O Hf O O O O O O O Hf O O Hf Hf Hf Hf O O Hf Hf O O O Hf Hf O O O O O O Hf O O Hf Hf O O O O Hf O O Hf O O O Hf O Hf O O O O O O W O O O O O O O O W O W O O W W O Nb O W O O O Nb O O", "tags": "0101000101110111110101010110000011101111000110111011010110100001100110101222221122222221122112121212111111122221122122211121221212122111112211111111111111111111111111111111111", "positions_angstrom": [[0.085, 1.847, 6.556], [1.063, 8.186, 9.596], [5.733, 1.923, 9.218], [1.295, 2.418, 11.461], [9.48, 2.924, 5.924], [9.494, 8.159, 6.496], [8.336, 3.964, 6.551], [3.346, 7.496, 14.552], [6.788, 7.422, 6.266], [2.902, 2.53, 11.569], [6.901, 1.841, 10.33], [6.359, 8.302, 14.235], [6.843, 3.628, 5.977], [3.398, 5.938, 11.278], [4.89, 6.314, 10.818], [0.973, 0.877, 16.321], [5.719, 5.309, 9.806], [0.153, 6.449, 16.383], [8.656, 5.58, 6.447], [5.943, 5.888, 12.054], [0.212, 9.227, 6.847], [0.211, 3.632, 11.65], [4.4, 2.756, 8.823], [9.703, 3.33, 12.882], [8.275, 7.118, 6.928], [8.665, 7.278, 10.074], [1.605, 9.139, 10.856], [4.267, 8.167, 5.484], [3.259, 9.254, 6.235], [3.869, 7.798, 8.603], [1.657, 8.867, 6.123], [5.261, 3.991, 6.238], [7.892, 10.381, 17.539], [8.203, 5.851, 10.743], [3.085, 8.686, 13.335], [4.216, 2.88, 5.613], [6.225, 8.701, 12.636], [7.573, 0.377, 14.406], [6.842, 4.969, 10.961], [3.593, 3.038, 10.196], [1.594, 2.156, 6.007], [10.28, 0.24, 6.36], [2.362, 7.375, 9.031], [4.73, 7.745, 10.011], [4.98, 7.575, 14.68], [8.092, 7.309, 8.548], [8.377, 1.603, 9.697], [3.313, 0.956, 11.931], [6.977, 3.336, 11.106], [3.715, 9.208, 7.805], [9.317, 4.05, 14.305], [8.113, 8.624, 10.834], [5.203, 6.975, 6.163], [7.666, 4.032, 14.45], [8.313, 3.641, 8.132], [8.186, 10.35, 12.983], [7.293, 9.637, 11.821], [0.012, 2.103, 8.157], [10.308, 7.291, 10.086], [4.516, 6.73, 7.603], [3.172, 1.799, 6.284], [5.078, 5.465, 5.538], [3.427, 1.845, 7.895], [1.108, 4.959, 12.021], [9.944, 3.668, 10.222], [3.462, 0.288, 5.727], [4.916, 3.97, 7.85], [6.623, 9.705, 15.014], [6.592, 0.437, 11.109], [9.313, 2.744, 9.025], [2.651, 5.189, 12.51], [0.502, 9.185, 8.465], [8.342, 0.764, 20.023], [4.376, 4.255, 23.703], [1.899, 2.5, 25.461], [4.708, 6.005, 25.514], [9.958, 2.497, 25.515], [1.9, 6.002, 25.461], [4.523, 3.251, 15.626], [0.159, 4.48, 17.281], [3.266, 9.502, 23.988], [7.148, 9.503, 25.459], [5.853, 7.751, 25.089], [0.602, 4.247, 25.09], [4.376, 0.753, 23.704], [1.848, 7.752, 23.502], [0.601, 7.748, 25.089], [3.02, 9.556, 21.931], [3.01, 6.026, 21.721], [0.604, 0.748, 25.09], [8.516, 9.5, 23.987], [3.597, 0.486, 15.451], [5.739, 2.632, 21.274], [9.628, 0.749, 23.703], [4.198, 2.311, 19.983], [7.098, 7.748, 23.502], [5.53, 9.72, 22.0], [1.899, 9.5, 25.461], [0.492, 9.313, 21.442], [7.15, 6.003, 25.462], [2.16, 4.39, 16.986], [0.36, 0.845, 19.938], [7.006, 4.356, 21.414], [5.652, 5.897, 21.67], [5.503, 0.458, 19.849], [1.521, 7.546, 21.194], [1.627, 4.304, 21.227], [3.265, 6.004, 23.988], [5.851, 0.751, 25.09], [4.708, 9.501, 25.514], [7.146, 2.5, 25.459], [1.055, 8.157, 17.349], [9.51, 9.588, 20.104], [9.959, 5.998, 25.512], [1.848, 4.251, 23.504], [7.753, 7.476, 14.546], [8.515, 2.498, 23.989], [8.516, 5.999, 23.987], [4.706, 2.504, 25.516], [7.91, 3.581, 19.66], [3.021, 2.409, 21.722], [4.157, 5.949, 18.048], [9.626, 4.247, 23.704], [8.266, 2.533, 21.885], [3.266, 2.503, 23.987], [7.098, 0.75, 23.503], [0.499, 2.646, 21.631], [5.851, 4.252, 25.091], [9.648, 2.46, 20.101], [7.096, 4.252, 23.505], [8.249, 5.911, 21.86], [1.848, 0.753, 23.503], [9.627, 7.75, 23.7], [7.234, 7.592, 21.293], [8.134, 9.492, 21.842], [3.284, 4.258, 19.839], [6.933, 0.872, 21.408], [10.349, 9.688, 18.15], [4.377, 7.753, 23.701], [9.958, 9.498, 25.514], [1.641, 0.751, 21.425], [0.507, 5.892, 21.4], [4.387, 6.23, 20.124], [8.531, 7.919, 19.866], [3.14, 0.463, 20.024], [6.057, 4.867, 16.536], [2.584, 9.613, 17.707], [0.986, 0.069, 13.258], [10.499, 7.955, 13.549], [4.429, 9.541, 20.603], [9.63, 5.611, 14.124], [10.118, 3.542, 15.589], [3.288, 2.096, 17.919], [2.479, 7.797, 15.822], [7.101, 2.564, 16.885], [3.269, 3.665, 12.675], [5.618, 8.121, 20.048], [6.528, 5.761, 19.463], [9.419, 0.427, 17.023], [8.72, 5.088, 17.544], [9.62, 7.34, 14.872], [1.006, 7.468, 19.159], [9.604, 1.998, 17.873], [6.341, 3.175, 15.464], [2.649, 0.689, 16.872], [6.557, 1.668, 14.337], [7.105, 4.569, 18.195], [3.298, 8.006, 20.09], [2.264, 9.964, 12.364], [2.891, 6.089, 13.826], [8.887, 0.806, 15.244], [5.327, 3.427, 18.606], [3.967, 4.251, 17.409], [0.386, 3.944, 19.293], [9.897, 8.799, 15.982]]}, "structure_after_r2SCAN": {"cell_angstrom": [10.5, 10.5, 31.0], "elements": "Si Si O O O O Si Si O Si Si Si O O Si O O O O O Si Si Si O Si Si O O Si Si O Si O O O O O Si Si O O O O O O O O O O O Si O Si O O O Si O O O Si O O O O O O O O Si Si O O O O O O O O Hf Hf O Hf Hf O O Hf O O Hf Hf O O O Hf O O O O O O O Hf O O Hf Hf Hf Hf O O Hf Hf O O O Hf Hf O O O O O O Hf O O Hf Hf O O O O Hf O O Hf O O O Hf O Hf O O O O O O W O O O O O O O O W O W O O W W O Nb O W O O O Nb O O", "tags": "0101000101110111110101010110000011101111000110111011010110100001100110101222221122222221122112121212111111122221122122211121221212122111112211111111111111111111111111111111111", "positions_angstrom": [[0.085, 1.847, 6.556], [1.102, 8.231, 9.631], [5.733, 1.923, 9.218], [1.278, 2.309, 11.388], [9.48, 2.924, 5.924], [9.494, 8.159, 6.496], [8.336, 3.964, 6.551], [3.421, 7.289, 14.364], [6.788, 7.422, 6.266], [2.885, 2.393, 11.49], [6.913, 1.83, 10.301], [6.316, 8.27, 14.006], [6.843, 3.628, 5.977], [3.457, 5.776, 11.169], [4.933, 6.248, 10.752], [0.792, 0.866, 15.991], [5.825, 5.297, 9.737], [0.083, 6.527, 15.962], [8.656, 5.58, 6.447], [5.971, 5.837, 12.004], [0.212, 9.227, 6.847], [0.237, 3.544, 11.628], [4.4, 2.756, 8.823], [9.778, 3.226, 12.888], [8.275, 7.118, 6.928], [8.724, 7.249, 10.046], [1.678, 9.179, 10.869], [4.267, 8.167, 5.484], [3.259, 9.254, 6.235], [3.869, 7.798, 8.603], [1.657, 8.867, 6.123], [5.261, 3.991, 6.238], [7.88, 9.786, 17.282], [8.267, 5.831, 10.73], [3.03, 8.404, 13.172], [4.216, 2.88, 5.613], [6.138, 8.653, 12.415], [7.424, 0.346, 14.173], [6.907, 4.95, 10.929], [3.561, 3.018, 10.159], [1.594, 2.156, 6.007], [10.28, 0.24, 6.36], [2.362, 7.375, 9.031], [4.745, 7.7, 9.995], [5.04, 7.43, 14.504], [8.092, 7.309, 8.548], [8.382, 1.585, 9.661], [3.315, 0.842, 11.812], [7.014, 3.315, 11.088], [3.715, 9.208, 7.805], [9.274, 4.055, 14.212], [8.141, 8.596, 10.746], [5.203, 6.975, 6.163], [7.626, 3.979, 14.203], [8.313, 3.641, 8.132], [8.142, 10.258, 12.836], [7.252, 9.583, 11.663], [0.012, 2.103, 8.157], [10.356, 7.292, 10.073], [4.516, 6.73, 7.603], [3.172, 1.799, 6.284], [5.078, 5.465, 5.538], [3.427, 1.845, 7.895], [1.166, 4.849, 11.959], [9.935, 3.649, 10.222], [3.462, 0.288, 5.727], [4.916, 3.97, 7.85], [6.433, 9.701, 14.772], [6.57, 0.4, 10.996], [9.313, 2.744, 9.025], [2.724, 5.013, 12.404], [0.502, 9.185, 8.465], [7.955, 0.534, 19.609], [4.096, 3.974, 23.266], [1.619, 2.219, 25.024], [4.428, 5.724, 25.078], [9.678, 2.217, 25.078], [1.619, 5.722, 25.024], [4.419, 3.089, 15.282], [0.128, 4.771, 17.222], [2.985, 9.221, 23.551], [6.868, 9.223, 25.022], [5.573, 7.47, 24.652], [0.322, 3.966, 24.653], [4.096, 0.472, 23.267], [1.568, 7.472, 23.065], [0.321, 7.468, 24.652], [2.723, 9.301, 21.479], [2.73, 5.786, 21.235], [0.324, 0.467, 24.654], [8.236, 9.22, 23.55], [3.09, 0.297, 14.489], [5.444, 2.361, 20.837], [9.348, 0.469, 23.266], [3.934, 2.084, 19.519], [6.818, 7.468, 23.065], [5.212, 9.499, 21.547], [1.619, 9.219, 25.024], [0.215, 8.93, 20.884], [6.87, 5.723, 25.025], [1.996, 4.218, 16.655], [-0.029, 0.55, 19.64], [6.704, 4.088, 20.996], [5.34, 5.591, 21.242], [5.18, 0.195, 19.381], [1.221, 7.199, 20.752], [1.351, 4.007, 20.789], [2.985, 5.724, 23.551], [5.571, 0.47, 24.653], [4.427, 9.22, 25.078], [6.866, 2.219, 25.022], [1.149, 7.92, 17.061], [9.135, 9.353, 19.688], [9.679, 5.718, 25.076], [1.568, 3.971, 23.068], [7.783, 7.575, 14.23], [8.235, 2.217, 23.552], [8.236, 5.718, 23.55], [4.425, 2.224, 25.079], [7.677, 3.401, 19.242], [2.737, 2.174, 21.258], [4.002, 5.782, 17.647], [9.346, 3.966, 23.267], [7.964, 2.268, 21.455], [2.985, 2.223, 23.55], [6.818, 0.47, 23.066], [0.221, 2.381, 21.238], [5.57, 3.972, 24.654], [9.328, 2.197, 19.728], [6.816, 3.972, 23.068], [7.964, 5.622, 21.432], [1.568, 0.473, 23.066], [9.346, 7.469, 23.264], [6.972, 7.29, 20.848], [7.849, 9.208, 21.401], [3.002, 3.973, 19.336], [6.59, 0.616, 20.991], [10.369, 9.29, 17.858], [4.097, 7.472, 23.264], [9.678, 9.218, 25.077], [1.354, 0.498, 21.001], [0.209, 5.598, 21.047], [4.125, 6.047, 19.686], [8.283, 7.617, 19.431], [2.81, 0.254, 19.57], [5.946, 4.773, 16.151], [2.54, 9.596, 17.076], [0.835, -0.042, 13.18], [10.577, 7.847, 13.1], [4.098, 9.318, 20.154], [9.514, 5.608, 13.841], [9.968, 3.706, 15.605], [3.211, 1.854, 17.319], [2.577, 7.519, 15.661], [6.984, 2.466, 16.548], [3.292, 3.488, 12.614], [5.296, 7.856, 19.692], [6.306, 5.628, 19.097], [9.318, 0.019, 16.702], [8.583, 5.199, 17.372], [9.652, 7.374, 14.446], [0.939, 6.571, 18.505], [9.367, 1.499, 17.646], [6.244, 3.113, 15.132], [2.5, 0.604, 16.163], [6.443, 1.636, 13.952], [6.977, 4.507, 17.82], [2.944, 7.837, 19.527], [2.269, 9.928, 12.489], [3.031, 5.838, 13.74], [8.655, 0.768, 15.096], [5.134, 3.279, 18.234], [3.801, 4.07, 17.029], [0.133, 3.714, 18.987], [9.969, 8.898, 15.461]]}, "run_times": ["melt and quench of 2 cells with the learned potential PET-MAD, 64 runs (175 atoms): 2,221 to 6,387 s each on 4 vCPUs (AMD EPYC, Intel Xeon).", "r²SCAN relaxation, 128 runs (175 atoms): 112 to 1,471 s each on 16 vCPUs (AMD EPYC, Intel Xeon).", "HSE06 single point, 4 runs (175 atoms): 628 to 1,194 s each on 16 vCPUs (AMD EPYC, Intel Xeon)."]}